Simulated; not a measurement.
{"formula": "MgCr2O4", "space_group": "Cmcm", "property": "the elastic constants, and the bulk, shear and Young's moduli", "method": {"name": "small strains, starting from the crystal as relaxed in optB88-vdW", "program": "VASP 6.6.1", "run_in": "optB88-vdW", "as_run": ["VASP strained the relaxed crystal, in optB88-vdW."], "in_general": "The cell is strained slightly along each independent direction, its atoms are relaxed, and the elastic constants are read from the stresses, in the ground state's own method and magnetic order. The moduli are Hill's means for a dense polycrystal at 0 K. They say how a perfect crystal gives at first, and nothing of when it yields or breaks. Our DFT code, VASP or ABINIT gives the forces and stresses, and our own scripts fit the constants to them. Outside our DFT code they also relax the atoms, and they correct VASP's stress for its cutoff."}, "notes": ["VASP strained the relaxed crystal, in optB88-vdW."], "structure": {"cell": {"a": 2.819, "b": 9.58, "c": 9.739}, "sites": [["Mg", "4c", 0, 0.113, 0.25], ["Cr", "8f", 0, 0.3668, 0.0723], ["O", "4a", 0, 0, 0], ["O", "4c", 0, 0.4611, 0.25], ["O", "8f", 0, 0.2729, 0.6148]], "relaxed_in": "optB88-vdW", "starting_structure": "a calculated one from the Materials Project"}, "values": {"bulk_modulus_in_GPa": 192, "shear_modulus_in_GPa": 98, "Young's_modulus_in_GPa": 252}, "notes_on_the_results": {"notes": ["Elastic constants in GPa (atoms relaxed under strains of about 1%, x along a and y in the plane of a and b, averaged over magnetic domains): C₁₁ = 349, C₁₂ = 114, C₁₃ = 72.6, C₂₂ = 362, C₂₃ = 142, C₃₃ = 366, C₄₄ = 121, C₅₅ = 45.4, C₆₆ = 117.", "A polycrystal, by Hill's mean: bulk modulus 192 GPa, shear modulus 98.4 GPa, Young's modulus 252 GPa, Poisson's ratio 0.28."]}, "run_times": {"this_calculation": ["The learned potential PET-OMat, finite-difference Hessian to precondition DFT's relaxation, 9 runs (28 atoms): 10 to 12 s each on 4 vCPUs (Intel Xeon), summing to 95 s.", "VASP, optB88-vdW relaxation in a fixed cell for the elastic constants, 9 runs (28 atoms, 90 k-points, spin-polarised): from 16 min (3 steps) to 31 min (4 steps) on 32 vCPUs, summing to 3.7 h.", "Together these used 119 vCPU-hours."]}}